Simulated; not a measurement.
{"formula": "TaNb2C2", "space_group": "R-3m", "property": "relaxed structure and formation energy", "method": {"name": "r²SCAN", "program": "dft", "known_error": "On alloys and other crystals with few anions or none in our tests, it missed measured formation enthalpies by 0.05 eV per atom and volumes by 1.5% on average. Its competing phases and elements may have used one too. Put on one zero, their energies agreed within 0.13 meV per atom in nine of ten, but about one magnetic run in fifty ended in another state."}, "notes": ["A learned potential took the relaxation's first steps, and DFT finished it. No distortion of lower symmetry was looked for, except any that an order of spins or orbitals brings, so the crystal may be unstable against one.", "The values with spin–orbit coupling rest on a further run, with no atom moved. All the others leave it out.", "The hull is built from a list of measured and predicted phases of these elements, in the same method. Most of those were relaxed by a learned potential and then loosely by DFT, which in a few left the potential's cell as it was.", "In our tests the cohesive energies of 22 transition metals missed by 0.4 eV per atom on average, and a compound carries its elements' errors in proportion.", "The states at the Fermi level are averaged over about 0.1 eV.", "The formation energy is relative to bcc Ta, bcc Nb and graphite.", "Our list of phases has no other structure of this formula, so none was compared."], "values": {"formation_energy_eV_per_atom": -0.653, "energy_above_hull_meV_per_atom": 30, "cohesive_energy_eV_per_atom": 7.86, "band_gap_eV": 0.0, "states_at_fermi_level_per_eV_per_atom": 0.32, "unenhanced_sommerfeld_coefficient_mJ_per_K2_per_mol_of_atoms": 0.75, "density_g_per_cm3": 10.07, "volume_Å3_per_atom": 12.89, "magnetic_order": "none", "formation_energy_with_spin_orbit_eV_per_atom": -0.651, "band_gap_with_spin_orbit_eV": 0.0, "states_at_fermi_level_with_spin_orbit_per_eV_per_atom": 0.31, "dimensions_of_bonding": 3, "is_polar": false, "nearest_neighbours_Å": {"Nb–C": 2.18, "Ta–C": 2.24}, "neighbours": {"Ta": "6 C at 2.24 Å, 6 Nb at 3.10 Å and 6 Ta at 3.15 Å [TaC₆ octahedron]", "Nb": "3 C at 2.18 Å, 9 Nb (3 at 3.07 and 6 at 3.15 Å) and 3 Ta at 3.10 Å", "C": "3 Nb at 2.18 Å and 3 Ta at 2.24 Å"}, "lowest_mixture_of_other_formulas": [{"formula": "Nb6C5", "space_group": "C2/m", "share_of_atoms": 0.55, "formation_energy_eV_per_atom": -0.699, "structure_is_from": "the Materials Project"}, {"formula": "Ta2C", "space_group": "P-3m1", "share_of_atoms": 0.3, "formation_energy_eV_per_atom": -0.698, "structure_is_from": "the Materials Project"}, {"formula": "Nb2C", "space_group": "Pnma", "share_of_atoms": 0.15, "formation_energy_eV_per_atom": -0.591, "structure_is_from": "the Materials Project"}], "energy_above_that_mixture_meV_per_atom": 30}, "structure": {"cell": {"a": 3.152, "c": 22.476}, "sites": [["Ta", "3a", 0, 0, 0], ["Nb", "6c", 0, 0, 0.2216], ["C", "6c", 0, 0, 0.3914]], "relaxed_in": "r²SCAN", "before_relaxation": {"source": "a calculated one from the Alexandria database", "space_group": "R-3m", "cell": {"a": 3.163, "c": 22.619}, "sites": [["Ta", "3a", 0, 0, 0], ["Nb", "6c", 0, 0, 0.2216], ["C", "6c", 0, 0, 0.3914]]}}, "notes_on_the_results": {"notes": ["No lower state came from starting with parallel spins."]}, "run_times": {"relaxation_and_ground_state": ["The learned potential PET-MAD, first guess at the structure, which DFT may not use (5 atoms): 17 s on 4 vCPUs (Intel Xeon).", "r²SCAN single point, 5 runs (5 atoms): from 4 s (578 k-points, light settings) to 9 s (147 k-points, spin-polarised) on 4 vCPUs, summing to 31 s.", "r²SCAN relaxation, 2 runs (5 atoms): 13 s (722 k-points, 5 steps) and 13 s (1,728 k-points, 3 steps) on 4 vCPUs (Intel Xeon).", "r²SCAN single point with band energies (5 atoms, 784 k-points, bands at 324 k-points): 8 s on 4 vCPUs (Intel Xeon 6975P-C).", "r²SCAN single point with density of states (5 atoms, 432 k-points, 3,456-point k-mesh for the density of states): 19 s on 4 vCPUs (AMD EPYC 7571).", "r²SCAN+SOC single point with density of states (5 atoms, 432 k-points, 3,456-point k-mesh for the density of states): 23 s on 4 vCPUs (Intel Xeon 6975P-C).", "Together these used 8.3 vCPU-minutes."]}}